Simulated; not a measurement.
{"formula": "AgIrS2", "space_group": "P2_1/m", "property": "spin–orbit splittings at the band edges", "method": {"name": "r²SCAN with spin–orbit coupling", "program": "dft", "known_error": "In our tests on 11 semiconductors with no atom heavier than tellurium, r²SCAN's split-off energies were typically 5% under the measured ones (in Carrier and Wei, arXiv:cond-mat/0403409), while its gaps are usually too narrow, and its spin splittings have had only one test against measurement (Sakano et al., arXiv:1205.3005)."}, "notes": ["The bands, and so the gap, were made self-consistent with spin–orbit coupling, with no atom moved.", "The crystal has an inversion, which with time reversal keeps every level twofold, so no band's spins are split.", "Coordinates of k are in the reciprocal axes of the conventional cell.", "The remaining notes are on the crystal's structure and ground state.", "r²SCAN puts Cu's and Ag's filled d levels too high, so such a compound's gap is typically 0.6 to 1.1 eV too narrow, and can close."], "values": {"r²SCAN_gap_without_the_coupling_eV": 1.06, "r²SCAN_gap_with_the_coupling_eV": 1.07, "valence_top_at": "near k = (0.19, 0.19, −0.5)", "conduction_bottom_at": "near k = (0.29, 0.31, −0.4)", "valence_spin_splitting_meV": 0, "valence_spin_splitting_coefficient_α_eV_Å": 0, "conduction_spin_splitting_meV": 0, "conduction_spin_splitting_coefficient_α_eV_Å": 0}, "structure": {"cell": {"a": 6.188, "b": 3.571, "c": 7.393, "beta": 106.18}, "sites": [["Ag", "2e", 0.2234, 0.25, 0.0012], ["Ir", "2e", 0.7499, 0.25, 0.4969], ["S", "2e", 0.1352, 0.25, 0.6661], ["S", "2e", 0.3588, 0.25, 0.3362]], "relaxed_in": "r²SCAN", "starting_structure": "a calculated one from the Alexandria database"}, "ground_state": {"method": "r²SCAN", "program": "dft", "energy_above_hull_meV_per_atom": 0, "magnetic_order": "none"}, "notes_on_the_results": {"notes": ["Without the coupling, neither edge is a threefold level that lies clear of the other bands, so no split-off energy is given."]}, "run_times": {"this_property": ["r²SCAN+SOC single point with band energies (8 atoms, 60 k-points, with a search for the band edges over many further k-points): 13 s on 16 vCPUs (AMD EPYC)."]}}